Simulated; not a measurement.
{"case": "C in place of Si at the interface of TiSi(001) on Si(111)", "method": "The results below are calculated by density functional theory, and not measured. Each follows the name of its functional. The learned potential PET-MAD relaxed 237 starting structures. From its lowest, r²SCAN in our DFT code (PAW, 500 eV, Gaussian smearing of 0.1 eV) relaxed 12 to 0.02 eV/Å on a shifted 3×3 k-mesh, and gave the listed sites' values on 6×6. The slab has a dipole correction. Its two ends are held, at the distance that PET-MAD's relaxation or else the clean cell gave, unless r²SCAN's stress across it was over 0.3 GPa and so reset that. HSE06, also in our DFT code, ran on the whole cell at r²SCAN's structures. Its value is its difference from r²SCAN on 4×4, added to r²SCAN's. Taking that on 3×3 instead moves the energies and shifts that are given by up to 0.02 eV. For 4 of HSE06's sites our DFT code warned that a state with a gap or unpaired electrons might lie lower, which wasn't pursued. Band edges are the bulk crystal's in the same functional, placed in the cell by the potential at its atoms. For the lower density, only each region's lowest site, and any undistorted rival of a distorted one, were relaxed again by r²SCAN in a wider cell, with spin where they had it and values on 3×3. The meshes leave a change of under about 0.03 eV between the densities unresolved. A site has spin only where a moment is given. Nothing has spin–orbit coupling.", "check_against_measurements": "This method failed its check against measurements: r²SCAN missed 14 segregation and partition energies at silicides and germanides by 0.46 eV (root mean square), against 0.28 eV for guessing zero, though nearly all of those rest on one study each and about half weren't at equilibrium. Its shifts at the lowest site missed 22 measured changes in the effective barrier, mostly at unknown densities of dopant, by 0.26 eV, against 0.29 eV for guessing no change, and had the right sign for only 11 of the 15 that were 0.1 eV or more. No measurement tested the segregation energy from the semiconductor's interior, which site is lowest, the barriers themselves, or any value in HSE06 or at the lower density.", "numerical_checks": "In 24 cases at contacts, r²SCAN single points in VASP came within 0.08 eV of our DFT code's for one segregation energy each and any shift, and a finer k-mesh moved those by up to 0.04 eV. A longer search found no lower site for that energy but for a form of Se in Si that only a dense sheet can take. A slab thinner by a fifth moved four dopants' energies at one contact by up to 0.07 eV from the semiconductor's interior and 0.13 eV from the metal's.", "limits": "This is one ordered interface at 0 K, with one dopant atom in each cell. It has no steps, dislocations, vacancies, clusters or second phases, which can dominate a real sample, and nothing tests whether so much of the dopant would dissolve.", "interface": "Calculated figures here are r²SCAN's, unless another method is named. TiSi (FeB type, space group Pnma, with a = 6.51, b = 3.63 and c = 4.99 Å before straining) is laid with its (001) face on Si(111), and its [0 1 0] direction along the semiconductor's [1 0 −1]. The semiconductor has r²SCAN's own lattice, and the contact is strained to fit it, by +6.0% along that direction and +2.5% across it. That leaves it under a mean tension of 7.7 GPa, which a relaxed film lacks. That stress lowers a dopant's energy inside the contact by about 0.24 eV for each 5 Å³ that it adds, and does the opposite for one that shrinks the crystal. This orientation was picked because it fits a small cell, and needn't be the one in which a real film grows. The Si ends in a plane of 4 Si. The next plane has 2 Ti and 2 Si, and the one over it 2 Ti and 2 Si. The bonds from the semiconductor to the contact, up to 1.2 times the sum of the covalent radii, are 10 Si–Ti of 2.65 to 2.97 Å and 2 Si–Si of 2.34 Å. The slab has 29 Å of the semiconductor under 16 Å of the contact. The contact's far face is held on the strained crystal's sites, and is bare. Hydrogen closes every bond of the semiconductor's far face. The learned potential PET-MAD searched over where each crystal ends and how the two lie, with single atoms of Ti and Si added or removed, and r²SCAN relaxed 4 of its lowest structures. The lowest of those was taken. Short anneals with that potential then found no lower arrangement of the same atoms. The search may have missed a lower structure, and kept only abrupt ones, so any mixing or further reaction of the two crystals is left out. The structure wasn't compared with a measured one.", "definitions": "The segregation energy is that of the cell with C on the lowest site found at the interface, less that with it on the lowest found in one side's interior, both in place of Si. It is negative where the dopant prefers the interface, which reaches from about 4.4 Å under the boundary to 3.8 Å over it. The boundary is the height at which Si, below, meets TiSi. The energies in sites count from that lowest site at the interface. Every cell is neutral and has one dopant, so in an interior too the dopants form a sheet. Its carriers can pass to the other side, 1 to 2 nm away, so that reference isn't a bulk crystal's at a set Fermi level. The shift is the doped cell's barrier for electrons less the clean cell's, from the electrostatic potential at the deep atoms of each side, so that it includes any band bending in the first 1 to 2 nm. The barrier for holes changes by as much the other way. A barrier lies between the Fermi level and a band edge of bulk Si, and is negative where the Fermi level is in that band. C was also tried in place of Ti or as an interstitial, with DFT only where the potential put that near the lowest. Sites that replace different atoms are compared at the chemical potentials that the crystals Si and TiSi set.", "warnings": ["In r²SCAN the fit leaves TiSi under a mean tension of 7.7 GPa, which can move a misfitting dopant's energy there by tenths of an eV from a relaxed film's.", "Some of these results are doubtful; see the notes after them."], "dopant_density_in_1e14_per_cm2": 1.95, "segregation_energy_eV": {"from the interior of Si": {"r2SCAN": -1.07, "HSE06": -0.96}, "from the interior of TiSi": {"r2SCAN": -1.76, "HSE06": -1.73}}, "electron_barrier_shift_eV": {"r2SCAN": -0.02, "HSE06": 0.0}, "lowest_site_at_the_interface": {"relaxed_in": "r2SCAN", "place": "the first atomic layer of TiSi", "sort": "in place of Si", "height_over_the_boundary_A": 1.2, "neighbours": "1 Si at 1.90 Å and 5 Ti at 2.16 to 2.32 Å", "replaces_atom": 90}, "partition_energy_eV": {"inside TiSi less inside Si": {"r2SCAN": 0.69, "HSE06": 0.77}}, "barriers_eV": {"r2SCAN": {"clean": {"for electrons": 0.24, "for holes": 0.53}, "doped": {"for electrons": 0.22, "for holes": 0.55}}, "HSE06": {"clean": {"for electrons": 0.35, "for holes": 0.8}, "doped": {"for electrons": 0.35, "for holes": 0.8}}}, "at_a_lower_density_in_r2SCAN": {"dopant_density_in_1e14_per_cm2": 0.49, "segregation_energy_eV": {"from the interior of Si": -0.5, "from the interior of TiSi": -1.61}, "electron_barrier_shift_eV": 0.0, "neighbours_at_the_interface": "1 Si at 1.91 Å and 5 Ti at 2.15 to 2.42 Å"}, "over_all_sorts_of_site_in_r2SCAN": {"lowest_sort": {"at the interface": "in place of Si", "inside Si": "in place of Si", "inside TiSi": "as an interstitial"}, "segregation_energy_eV": {"from the interior of Si": -1.07, "from the interior of TiSi": -0.41}, "electron_barrier_shift_eV": -0.02}, "sites": [{"relaxed_in": "r2SCAN", "place": "the interior of Si", "sort": "in place of Si", "height_over_the_boundary_A": -14.4, "neighbours": "4 Si at 1.98 to 2.08 Å", "replaces_atom": 36, "counts_as_the_interface": false, "energy_eV": {"r2SCAN": 1.07, "HSE06": 0.96}, "raises_the_upper_ends_levels_against_the_lowers_by_eV": {"r2SCAN": -0.14}}, {"relaxed_in": "r2SCAN", "place": "the sixth atomic layer of Si", "sort": "in place of Si", "height_over_the_boundary_A": -8.1, "neighbours": "4 Si at 1.98 to 2.08 Å", "replaces_atom": 49, "counts_as_the_interface": false, "energy_eV": {"r2SCAN": 1.03}}, {"relaxed_in": "r2SCAN", "place": "the third atomic layer of Si", "sort": "in place of Si", "height_over_the_boundary_A": -4.1, "neighbours": "4 Si at 1.98 to 2.08 Å", "replaces_atom": 74, "counts_as_the_interface": true, "energy_eV": {"r2SCAN": 0.94, "HSE06": 0.81}, "electron_barrier_shift_eV": {"r2SCAN": -0.03, "HSE06": -0.07}}, {"relaxed_in": "r2SCAN", "place": "the first atomic layer of Si", "sort": "in place of Si", "height_over_the_boundary_A": -1.1, "neighbours": "4 Si at 2.00 to 2.09 Å and 2 Ti at 2.97 to 2.98 Å", "replaces_atom": 72, "counts_as_the_interface": true, "energy_eV": {"r2SCAN": 1.31}, "electron_barrier_shift_eV": {"r2SCAN": 0.07}}, {"relaxed_in": "r2SCAN", "place": "the interface", "sort": "as an interstitial", "height_over_the_boundary_A": 0.8, "neighbours": "3 Si at 1.88 to 2.03 Å and 2 Ti at 2.07 to 2.10 Å", "counts_as_the_interface": true, "energy_eV": {"r2SCAN": 0.05}, "electron_barrier_shift_eV": {"r2SCAN": -0.15}}, {"relaxed_in": "r2SCAN", "place": "the first atomic layer of TiSi", "sort": "in place of Si", "height_over_the_boundary_A": 1.2, "neighbours": "1 Si at 1.90 Å and 5 Ti at 2.16 to 2.32 Å", "replaces_atom": 90, "counts_as_the_interface": true, "energy_eV": {"r2SCAN": 0.0, "HSE06": 0.0}, "electron_barrier_shift_eV": {"r2SCAN": -0.02, "HSE06": 0.0}}, {"relaxed_in": "r2SCAN", "place": "the interior of TiSi", "sort": "in place of Si", "height_over_the_boundary_A": 8.3, "neighbours": "1 Si at 2.06 Å and 4 Ti at 2.22 to 2.65 Å", "replaces_atom": 108, "moved_off_that_site_A": 0.4, "counts_as_the_interface": false, "energy_eV": {"r2SCAN": 1.76, "HSE06": 1.73}}, {"relaxed_in": "r2SCAN", "place": "the interior of TiSi", "sort": "as an interstitial", "height_over_the_boundary_A": 9.3, "neighbours": "2 Si at 1.93 Å and 5 Ti at 2.06 to 2.65 Å", "counts_as_the_interface": false, "energy_eV": {"r2SCAN": 0.41}}], "change_in_an_electrons_potential_energy": {"about": "In r²SCAN, with the dopant on that lowest site: the median over the other atoms in slices of 4 Å, against the deep atoms of Si.", "height_over_the_boundary_A": [-30, -27, -22, -18, -14, -10, -5, -1, 2, 6, 10, 14, 17], "eV": [0.0, 0.0, 0.0, 0.0, 0.0, 0.0, 0.0, 0.03, -0.01, 0.02, 0.02, 0.02, 0.01]}, "structures": {"about": "Cartesian positions in Å, both relaxed in r²SCAN. The doped one has the lowest site at the interface, and began from PET-MAD's relaxed structure. Atoms count from 1.", "cell": [[7.6993, 0.0, 0.0], [-3.8496, 6.6678, 0.0], [0.0, 0.0, 61.125]], "boundary_z": 38.04, "held_atoms": [1, 2, 8, 9, 15, 16, 22, 23, 29, 30, 31, 32, 119, 120, 121, 122, 137, 138, 139, 140], "clean": ["Si -1.911 3.332 7.995", "Si 0.014 4.444 8.755", "Si 0.013 4.444 11.110", "Si 1.937 5.555 11.896", "Si 1.936 5.555 14.253", "Si -3.839 6.666 15.039", "Si -3.840 6.666 17.397", "Si -3.835 6.666 7.995", "Si 1.939 1.110 8.755", "Si 1.938 1.110 11.110", "Si 3.862 2.221 11.897", "Si 3.861 2.221 14.253", "Si -1.914 3.333 15.040", "Si -1.915 3.333 17.397", "Si 1.939 3.333 7.995", "Si 3.864 4.444 8.755", "Si 3.862 4.443 11.110", "Si -1.913 5.555 11.896", "Si -1.914 5.555 14.253", "Si 0.011 6.666 15.040", "Si 0.010 6.666 17.397", "Si 0.014 6.666 7.995", "Si 5.788 1.110 8.754", "Si 5.787 1.110 11.109", "Si 0.012 2.221 11.896", "Si 0.011 2.221 14.253", "Si 1.935 3.333 15.039", "Si 1.934 3.333 17.397", "H -1.911 3.333 6.500", "H -3.835 6.666 6.500", "H 1.939 3.333 6.500", "H 0.014 6.666 6.500", "Si 1.934 1.110 18.183", "Si 1.933 1.110 20.540", "Si 3.857 2.221 21.327", "Si 3.856 2.220 23.685", "Si -1.919 3.334 24.468", "Si -1.919 3.334 26.824", "Si 0.005 4.440 27.617", "Si 0.004 4.436 29.976", "Si 1.928 5.563 30.738", "Si 0.009 4.444 18.184", "Si 0.008 4.444 20.542", "Si 1.932 5.556 21.327", "Si 1.931 5.556 23.684", "Si -3.844 6.666 24.474", "Si -3.844 6.665 26.832", "Si 1.929 1.114 27.612", "Si 1.929 1.118 29.968", "Si 3.854 2.213 30.777", "Si 5.783 1.110 18.183", "Si 5.782 1.110 20.540", "Si 0.007 2.221 21.327", "Si 0.006 2.220 23.685", "Si 1.931 3.334 24.468", "Si 1.930 3.334 26.824", "Si 3.854 4.440 27.617", "Si 3.854 4.436 29.976", "Si -1.921 5.563 30.738", "Si 3.859 4.444 18.184", "Si 3.858 4.444 20.541", "Si -1.917 5.556 21.327", "Si -1.918 5.556 23.684", "Si 0.006 6.666 24.474", "Si 0.005 6.665 26.832", "Si 5.779 1.114 27.612", "Si 5.779 1.118 29.968", "Si 0.004 2.213 30.777", "Si 1.928 5.552 33.089", "Si 3.853 6.650 33.889", "Si 3.854 6.508 36.248", "Si 1.929 1.112 36.905", "Si 3.853 2.230 33.144", "Si -1.921 3.356 33.908", "Si -1.919 3.413 36.254", "Si 0.005 4.318 37.330", "Si -1.921 5.552 33.089", "Si 0.003 6.650 33.889", "Si 0.005 6.508 36.248", "Si 5.778 1.112 36.905", "Si 0.004 2.230 33.144", "Si 1.928 3.356 33.908", "Si 1.931 3.412 36.254", "Si 3.854 4.318 37.329", "Ti 3.850 0.191 38.874", "Ti 1.938 0.978 41.368", "Ti 1.942 4.368 42.406", "Ti 3.853 3.527 39.925", "Si 0.012 5.848 41.343", "Si 1.928 2.022 39.066", "Si 1.931 5.351 39.881", "Si 3.861 2.545 42.335", "Ti 3.857 0.167 43.737", "Si 1.935 2.013 43.801", "Ti 0.000 0.191 38.874", "Ti 5.788 0.978 41.368", "Ti -1.908 4.368 42.406", "Ti 0.004 3.527 39.925", "Si 3.862 5.848 41.343", "Si 5.778 2.022 39.066", "Si -1.918 5.351 39.881", "Si 0.011 2.545 42.335", "Ti 0.007 0.167 43.737", "Si 5.784 2.013 43.801", "Ti 1.942 1.039 46.177", "Ti 1.941 4.378 47.307", "Ti 3.857 3.505 44.856", "Si 0.013 5.871 46.235", "Si 1.935 5.334 44.803", "Si 3.862 2.540 47.241", "Ti 3.855 0.166 48.613", "Ti 1.939 1.039 51.080", "Ti 1.932 4.351 52.161", "Ti 3.854 3.508 49.744", "Si 0.008 5.880 51.119", "Si 1.933 2.002 48.684", "Si 1.932 5.345 49.681", "Si 3.856 2.541 52.131", "Ti 3.848 0.161 53.492", "Ti 3.848 3.495 54.625", "Si 1.923 2.001 53.554", "Si 1.923 5.335 54.562", "Ti 5.791 1.040 46.176", "Ti -1.909 4.378 47.307", "Ti 0.008 3.505 44.856", "Si 3.863 5.871 46.235", "Si -1.915 5.334 44.803", "Si 0.012 2.540 47.241", "Ti 0.005 0.166 48.613", "Ti 5.789 1.039 51.080", "Ti -1.917 4.351 52.161", "Ti 0.005 3.508 49.744", "Si 3.858 5.880 51.119", "Si 5.782 2.002 48.684", "Si -1.917 5.345 49.681", "Si 0.007 2.541 52.131", "Ti -0.002 0.161 53.492", "Ti -0.002 3.495 54.625", "Si 5.773 2.001 53.554", "Si -1.926 5.335 54.562"], "doped": ["Si -1.911 3.332 8.185", "Si 0.014 4.444 8.944", "Si 0.014 4.469 11.299", "Si 1.938 5.583 12.086", "Si 1.938 5.603 14.442", "Si -3.837 6.717 15.228", "Si -3.837 6.737 17.585", "Si -3.835 6.666 8.185", "Si 1.939 1.110 8.945", "Si 1.939 1.135 11.299", "Si 3.863 2.249 12.086", "Si 3.863 2.269 14.442", "Si -1.912 3.383 15.227", "Si -1.913 3.403 17.584", "Si 1.939 3.333 8.185", "Si 3.864 4.444 8.945", "Si 3.864 4.469 11.299", "Si -1.911 5.583 12.085", "Si -1.912 5.603 14.442", "Si 0.012 6.717 15.228", "Si 0.012 6.737 17.585", "Si 0.014 6.666 8.185", "Si 5.788 1.110 8.944", "Si 5.788 1.135 11.299", "Si 0.013 2.249 12.085", "Si 0.013 2.269 14.442", "Si 1.937 3.383 15.228", "Si 1.937 3.403 17.585", "H -1.911 3.333 6.690", "H -3.835 6.666 6.690", "H 1.939 3.333 6.690", "H 0.014 6.666 6.690", "Si 1.937 1.184 18.372", "Si 1.936 1.204 20.730", "Si 3.862 2.318 21.515", "Si 3.862 2.337 23.873", "Si -1.915 3.453 24.663", "Si -1.915 3.474 27.022", "Si 0.015 4.584 27.806", "Si 0.018 4.601 30.167", "Si 1.933 5.734 30.964", "Si 0.012 4.517 18.371", "Si 0.011 4.537 20.728", "Si 1.936 5.652 21.511", "Si 1.935 5.672 23.866", "Si -3.840 6.784 24.657", "Si -3.841 6.803 27.014", "Si 1.934 1.254 27.786", "Si 1.934 1.275 30.137", "Si 3.854 2.374 30.949", "Si 5.786 1.184 18.370", "Si 5.786 1.204 20.726", "Si 0.010 2.318 21.515", "Si 0.009 2.337 23.873", "Si 1.935 3.453 24.651", "Si 1.935 3.473 27.005", "Si 3.853 4.584 27.806", "Si 3.849 4.601 30.167", "Si -1.916 5.725 30.907", "Si 3.862 4.517 18.370", "Si 3.861 4.537 20.728", "Si -1.914 5.651 21.514", "Si -1.914 5.671 23.871", "Si 0.011 6.784 24.657", "Si 0.012 6.803 27.014", "Si 5.784 1.252 27.800", "Si 5.784 1.275 30.156", "Si 0.014 2.375 30.949", "Si 1.933 5.756 33.332", "Si 3.894 6.852 34.094", "Si 3.923 6.779 36.451", "Si 1.933 1.552 37.405", "Si 3.850 2.415 33.309", "Si -1.916 3.534 34.048", "Si -1.915 3.557 36.377", "Si -0.042 4.547 37.438", "Si -1.916 5.736 33.252", "Si -0.027 6.853 34.095", "Si -0.057 6.780 36.452", "Si 5.784 1.265 37.042", "Si 0.018 2.414 33.310", "Si 1.933 3.538 34.092", "Si 1.933 3.686 36.434", "Si 3.907 4.545 37.440", "Ti 3.668 0.307 38.988", "Ti 1.936 0.983 41.291", "Ti 1.936 4.349 42.416", "Ti 3.530 3.361 39.886", "Si -0.020 5.776 41.336", "C 1.929 1.792 39.289", "Si 1.931 5.443 39.900", "Si 3.847 2.493 42.335", "Ti 3.864 0.110 43.733", "Si 1.934 1.953 43.797", "Ti 0.194 0.312 38.987", "Ti 5.779 0.931 41.418", "Ti -1.912 4.282 42.402", "Ti 0.338 3.366 39.883", "Si 3.888 5.777 41.334", "Si 5.784 2.150 39.204", "Si -1.916 5.147 39.862", "Si 0.022 2.488 42.335", "Ti 0.002 0.108 43.734", "Si 5.784 1.968 43.820", "Ti 1.937 1.000 46.179", "Ti 1.937 4.348 47.313", "Ti 3.849 3.463 44.854", "Si 0.009 5.832 46.234", "Si 1.935 5.294 44.808", "Si 3.858 2.507 47.240", "Ti 3.854 0.138 48.611", "Ti 1.936 1.024 51.084", "Ti 1.929 4.343 52.163", "Ti 3.851 3.488 49.744", "Si 0.005 5.866 51.120", "Si 1.931 1.974 48.685", "Si 1.930 5.327 49.682", "Si 3.854 2.533 52.131", "Ti 3.848 0.161 53.492", "Ti 3.848 3.495 54.625", "Si 1.923 2.001 53.555", "Si 1.923 5.335 54.562", "Ti 5.786 0.999 46.186", "Ti -1.913 4.346 47.307", "Ti 0.017 3.463 44.852", "Si 3.860 5.832 46.234", "Si -1.916 5.286 44.794", "Si 0.011 2.508 47.240", "Ti 0.004 0.139 48.611", "Ti 5.786 1.025 51.084", "Ti -1.921 4.343 52.164", "Ti 0.005 3.489 49.743", "Si 3.855 5.866 51.120", "Si 5.780 1.977 48.686", "Si -1.920 5.325 49.681", "Si 0.005 2.534 52.131", "Ti -0.002 0.161 53.492", "Ti -0.002 3.495 54.625", "Si 5.773 2.001 53.555", "Si -1.926 5.335 54.562"]}, "notes_on_the_results": {"warnings": ["In r²SCAN the segregation energy from Si changes by +0.57 eV at the lower density, so the main value isn't a lone dopant's.", "Inside TiSi, r²SCAN puts C 1.35 eV lower as an interstitial, so the main value from there isn't counted from its lowest site."]}, "run_times": ["r²SCAN relaxation in our DFT code, 13 runs (140 to 141 atoms): 146 to 386 s each on 16 vCPUs (AMD EPYC).", "search of the dopant's sites with the learned potential PET-MAD (140 atoms): 377 s on 16 vCPUs (Intel Xeon).", "r²SCAN single point in our DFT code, 23 runs (2 to 141 atoms): 3 to 700 s each on 16 vCPUs (AMD EPYC).", "HSE06 single point in our DFT code, 10 runs (140 atoms): 187 to 365 s each on 32 vCPUs (AMD EPYC, Intel Xeon).", "r²SCAN relaxation in our DFT code, 4 runs (560 atoms): 638 to 1,653 s each on 60 vCPUs (Intel Xeon).", "r²SCAN single point in our DFT code, 4 runs (560 atoms): 340 to 1,297 s each on 60 vCPUs (AMD EPYC, Intel Xeon).", "r²SCAN band edges of a bulk crystal in our DFT code, 2 runs (2 atoms): 5 s each on 16 vCPUs (AMD EPYC).", "HSE06 band edges of a bulk crystal in our DFT code (2 atoms): 7 s on 16 vCPUs (AMD EPYC)."]}